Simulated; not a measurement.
{"formula": "V2IrSi2", "space_group": "P4/mbm", "property": "electric field gradients and quadrupole couplings", "method": {"name": "r²SCAN", "program": "dft", "known_error": "These runs use the DFT code's usual PAW data, as the ground state did."}, "notes": ["The gradients are for atoms at rest. Vzz is the tensor's principal value of largest size. A coupling is the size of eQVzz/h, for the isotope's tabulated quadrupole moment Q (Stone, IAEA, INDC(NDS)-0833, 2021).", "Spin–orbit coupling is left out, which can move the gradients at and beside Ir. In our tests it moved some heavy elements' by next to nothing, and Bi's in Bi₂Se₃ by over half.", "The gradients are those of the magnetic state, whose order, uneven filling of the orbitals or slight distortion can give a site a gradient or an asymmetry that the structure's symmetry forbids. Where it makes a site's atoms differ, the largest is given. An NQR line leaves out the hyperfine field of that order, which would split it.", "The remaining notes are on the crystal's structure and ground state.", "r²SCAN can give a metal moments that are too large, or that the real one lacks, and can choose the wrong order."], "caution": "Some of these results are doubtful; see the notes after them.", "values": {"sites": {"V": {"Vzz_1e21_V_per_m2": -1.85, "asymmetry": 0.42, "isotope": "51V", "quadrupole_coupling_size_MHz": 2.33, "highest_NQR_line_MHz": 0.489}, "Ir": {"Vzz_1e21_V_per_m2": 7.71, "asymmetry": 0.0, "Vzz_axis": "along c", "isotope": "191Ir", "quadrupole_coupling_size_MHz": 152, "highest_NQR_line_MHz": 76.0}, "Si": {"Vzz_1e21_V_per_m2": 2.16, "asymmetry": 0.89}}}, "structure": {"cell": {"a": 6.027, "c": 3.798}, "sites": [["V", "4g", 0.1629, 0.6629, 0], ["Ir", "2b", 0, 0, 0.5], ["Si", "4h", 0.3624, 0.8624, 0.5]], "relaxed_in": "r²SCAN", "starting_structure": "a calculated one from the Alexandria database"}, "ground_state": {"method": "r²SCAN", "program": "dft", "energy_above_hull_meV_per_atom": 76, "magnetic_order": "antiferromagnetic"}, "notes_on_the_results": {"notes": ["By Löwdin's projections in the DFT code, Ir's d orbitals hold 8.11 electrons, and dxy + dx²−y² − (dxz + dyz)/2 − dz² is −0.23, with z along the axis of Vzz. These counts move charge from anions to cations, so they compare only between sites with like neighbours, and to about 0.03 electron. A positive imbalance makes Vzz more positive, but uneven p orbitals, which aren't counted, often outweigh it.", "The gradient at Ir is less sure than the known error says.", "At V and Si, a coarser mesh of k-points may change the gradient by up to a quarter, or by 0.04 × 10²¹ V/m² where it is small.", "Where the asymmetry is near 1, Vzz's sign and axis say little."]}, "run_times": {"this_property": ["r²SCAN single point with electric field gradients (10 atoms, 2,800 k-points, spin-polarised): 2.0 min on 16 vCPUs (Intel Xeon).", "r²SCAN single point with electric field gradients on a coarser k-mesh as a check (10 atoms, 1,408 k-points, spin-polarised): 2.4 min on 4 vCPUs (Intel Xeon).", "r²SCAN single point (10 atoms, 576 k-points, spin-polarised): 42 s on 16 vCPUs (Intel Xeon).", "Together these used 52 vCPU-minutes."]}}